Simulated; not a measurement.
{"title": "On MgCl₂(10-14), HCOOH hands one HCOO to one Mg atom, and leaves with one of the surface's halogen atoms", "sort": "barrier of a ligand exchange", "process": "A model of a step in thermal atomic layer etching. Materials and reagents are varied systematically, so this pair needn't be a known or workable etch.", "equation": "Cl* + HCOOH → HCOO* + HCl", "notation": "A star marks what is bound to the surface. Each gas is the one written molecule, though some would condense or form dimers, as those of Al and Ga do strongly.", "surface": "MgCl₂(10-14). The reacting atom is one of the top Mg atoms, chosen for its low coordination. It starts with 5 Cl as neighbours, of which no Cl is terminal. Only paths that hand the ligand to that atom were searched.", "series": [{"series": "On chlorides, heavier halides and chlorinated surfaces, HCOOH hands one HCOO to a metal atom, and leaves with one of the surface's halogen atoms", "what_changes": "the surface", "here": "MgCl₂(10-14)"}, {"series": "On the (10-14) face of a dichloride of the CdCl₂ type, HCOOH hands one HCOO to a metal atom, and leaves with one of the surface's halogen atoms", "what_changes": "the compound", "here": "MgCl₂"}, {"series": "On MgCl₂(10-14), HL hands one L to one Mg atom, and leaves with one of the surface's halogen atoms", "what_changes": "the ligand L", "here": "HCOO"}], "method": {"slab": "The slab was cut from the crystal, at r²SCAN+rVV10's lattice, as a stoichiometric and nonpolar one whose ending the learned potential PET-MAD chose. Both its sides were relaxed in r²SCAN+rVV10 before its lowest atoms were held. For this record DFT relaxed all but the 18 held atoms of the slab's 72 (Mg₂₄Cl₄₈), in a periodic cell of 13.03 by 13.03 Å at 113° (1.56 nm²) that is 25 Å high.", "dft": "Plane-wave PAW DFT, with a cutoff of 540 eV (around which the plane waves fade out), the Γ point alone, Gaussian smearing of 0.02 eV and a dipole correction. Each gas is one molecule in a box, at the same cutoff. Structures were converged on r²SCAN+rVV10's own forces, to 0.03 eV/Å unless a doubt says otherwise, by our optimiser, in which a learned potential only chooses the next point. Each energy is then a single point with a search for lower electronic states, magnetic ones included. The values in HSE06-D3(BJ), rev-vdW-DF2, RPBE and ωB97M-V are such single points on r²SCAN+rVV10's structures, and not those methods' own minima or saddles. RPBE has no dispersion term, so can put a state that dispersion binds, as it does a large adsorbed molecule, far too high.", "search": "Paths were searched with the potential PET-MAD (PET-MAD-S 1.6, learned from r²SCAN without spin), with D3(BJ) added. From 32 choices of reacting atoms it relaxed 210 poses with the bonds half made, tried to climb from 35 of them to saddles, and drove the bonds from 20 other starts, and found 32 paths, repeats included. The choices were of these sorts: H goes to a bridging Cl of the same Mg atom; H goes to a bridging Cl that isn't bonded to that Mg atom. 4 of the lowest paths were then tried in DFT. The record gives one that runs downhill from the gas if there is one, and otherwise the lowest, preferring those without side reactions. Each saddle has a negative curvature in DFT, and was followed down on both sides. A lower path, or another reaction altogether, may exist. Any barrier between the gas and the path's start wasn't searched for in DFT. Where a path's products lie above its saddle, it was ranked mostly by their energy in the potential. The potential also searched for deeper bound states, from about 30 starts in which the ligand had already passed. By the potential, none was deep enough for its rise to the products to exceed the path's largest.", "zero_point_terms": "They are harmonic, from the vibrations of 12 atoms at and around the reacting bonds, with all the others held.", "warnings": "The optimiser's points go through the program's interface for dynamics, which can warn of a trajectory's energy whenever the search jumps to an unrelated structure. A real change of electronic state at a given structure shows against its single point, and is then listed as a doubt."}, "known_errors": ["This sort missed our check against the temperatures at which chlorosilanes begin to exchange Cl for F on fluoride powders, which tests only an order. Over 14 cases, the path's highest point over the free reagent in r²SCAN+rVV10 put 16 of 22 like pairs (73%) in the measured order, where the mark was 75% and chance gives 50%. No other reagent or sort of surface was tested. Si(CH₃)₄, which doesn't react, lay above SiCl₄ on 5 of the 5 fluorides that have both values, where the mark was 5 of 6. No single step's measured barrier was found.", "A search with twice the effort and another seed led DFT to a highest saddle or a product over 0.1 eV lower in 8 of 28 repeated cases (by up to 1.19 eV), and to another sort of outcome in 3. On bare oxides alone, it found a lower one in 4 of 7. A finer k-mesh changed 14 cases' energies by 0.003 eV on average (0.4% of their mean size), and by at most 0.01.", "Molecules and crystals passed our check of the changes between like cases, against measured or tabulated enthalpies, which include the vibrations that these energies lack. r²SCAN+rVV10's mean errors, with their shares of the enthalpies' mean size, were 0.17 eV (5%) for 19 sublimations of halides, 0.10 eV (9%) for 13 gaseous dimers and adducts, 0.31 eV (33%) for 9 gas reactions that each exchange two to four F for Cl (half of it from InF₃ alone) and 0.33 eV (35%) for 4 reactions that form gaseous acetylacetonates. In the first two groups its values mostly lie above the enthalpies. On r²SCAN+rVV10's structures the four shares were 4, 8, 50 and 52% in HSE06-D3(BJ); 11, 10, 39 and 46% in rev-vdW-DF2; 43, 42, 41 and 53% in RPBE; 4, 5, 35 and 24% in ωB97M-V.", "Energies are electronic ones, extrapolated to no smearing, with no zero-point, thermal or entropy terms and no spin–orbit coupling. They hold for this slab and coverage, and the slab's size wasn't varied for this case."], "doubts": ["Some of these results are doubtful; see the notes after them."], "reacting_bonds": {"site_and_mechanism": "H goes to a bridging Cl of the same Mg atom", "bonds_to_form": ["O76–Mg24", "H73–Cl61"], "bonds_to_break": ["H73–O74"], "bonds_free_to_break_or_stay": ["Cl61–Mg24"]}, "outcome": "One saddle was found on the path. The step's largest rise is from the path's start to the products apart.", "values": [{"quantity": "barrier", "definition": "The energy of the saddle less that of the path's start.", "eV": {"r²SCAN+rVV10": 0.74, "HSE06-D3(BJ)": 0.83, "rev-vdW-DF2": 0.72, "RPBE": 0.89, "ωB97M-V": 0.75}, "agreement": "The slab's 4 methods with dispersion span 0.11 eV, or 15% of r²SCAN+rVV10's value.", "zero_point_term_to_add_eV": {"r²SCAN+rVV10": -0.12}}, {"quantity": "saddle's energy from the gas", "definition": "The energy of the saddle less that of the reactants apart. It's negative where the saddle lies below the gas's level.", "eV": {"r²SCAN+rVV10": -0.35, "HSE06-D3(BJ)": -0.2, "rev-vdW-DF2": -0.24, "RPBE": 0.37, "ωB97M-V": -0.31}, "agreement": "The slab's 4 methods with dispersion agree on the sign, and span 0.15 eV, or 43% of r²SCAN+rVV10's value. RPBE, without dispersion, has the opposite sign to r²SCAN+rVV10.", "zero_point_term_to_add_eV": {"r²SCAN+rVV10": -0.06}}, {"quantity": "reverse barrier", "definition": "The energy of the saddle less that of the path's end.", "eV": {"r²SCAN+rVV10": 0.03, "HSE06-D3(BJ)": 0.04, "rev-vdW-DF2": 0.03, "RPBE": 0.08, "ωB97M-V": 0.08}, "agreement": "The slab's 4 methods with dispersion span 0.05 eV.", "zero_point_term_to_add_eV": {"r²SCAN+rVV10": -0.01}}, {"quantity": "largest rise", "definition": "Each method's own largest rise from one state to a later one, between the reactants and the products, among the states that it calculated. In r²SCAN+rVV10 it's from the path's start to the products apart.", "eV": {"r²SCAN+rVV10": 1.09, "HSE06-D3(BJ)": 1.1, "rev-vdW-DF2": 0.99, "RPBE": 0.89, "ωB97M-V": 1.07}, "agreement": "The slab's 4 methods with dispersion span 0.11 eV, or 10% of r²SCAN+rVV10's value.", "zero_point_term_to_add_eV": {"r²SCAN+rVV10": -0.16}}, {"quantity": "adsorption energy", "definition": "The energy of the path's start less that of the reactants apart. It's negative where the gas binds, before it reacts. Only places near the reacting sites were searched.", "eV": {"r²SCAN+rVV10": -1.09, "HSE06-D3(BJ)": -1.03, "rev-vdW-DF2": -0.97, "RPBE": -0.52, "ωB97M-V": -1.05}, "agreement": "The slab's 4 methods with dispersion agree on the sign, and span 0.12 eV, or 11% of r²SCAN+rVV10's value. RPBE, without dispersion, has the same sign as r²SCAN+rVV10.", "zero_point_term_to_add_eV": {"r²SCAN+rVV10": 0.06}}, {"quantity": "reaction energy", "definition": "The energy of the products apart less that of the reactants apart. It's negative where the step releases energy. The surface after was relaxed from this path's end, and may not be in its lowest form.", "eV": {"r²SCAN+rVV10": 0.0, "HSE06-D3(BJ)": 0.07, "rev-vdW-DF2": 0.03, "RPBE": 0.12, "ωB97M-V": 0.02}, "agreement": "The slab's 4 methods with dispersion span 0.07 eV.", "zero_point_term_to_add_eV": {"r²SCAN+rVV10": -0.1}}, {"quantity": "reaction energy before anything leaves", "definition": "The energy of the path's end less that of the reactants apart.", "eV": {"r²SCAN+rVV10": -0.38, "HSE06-D3(BJ)": -0.25, "rev-vdW-DF2": -0.28, "RPBE": 0.28, "ωB97M-V": -0.39}, "agreement": "The slab's 4 methods with dispersion agree on the sign, and span 0.14 eV, or 37% of r²SCAN+rVV10's value. RPBE, without dispersion, has the opposite sign to r²SCAN+rVV10.", "zero_point_term_to_add_eV": {"r²SCAN+rVV10": -0.05}}, {"quantity": "desorption energy of what leaves", "definition": "The energy of the products apart less that of the path's end. It includes the surface's relaxation afterwards, and no barrier to it was searched for.", "eV": {"r²SCAN+rVV10": 0.38, "HSE06-D3(BJ)": 0.32, "rev-vdW-DF2": 0.3, "RPBE": -0.17, "ωB97M-V": 0.4}, "agreement": "The slab's 4 methods with dispersion agree on the sign, and span 0.10 eV, or 26% of r²SCAN+rVV10's value. RPBE, without dispersion, has the opposite sign to r²SCAN+rVV10.", "zero_point_term_to_add_eV": {"r²SCAN+rVV10": -0.05}}, {"quantity": "reaction energy once the surface has settled", "definition": "The same equation's energy, with the surface after in the lowest form that a separate search found for the ligand on that atom. It was relaxed by DFT, at a cutoff of 570 eV throughout, and no path to it was calculated. This record's doubts don't cover that form.", "eV": {"r²SCAN+rVV10": -0.17, "rev-vdW-DF2": -0.13, "RPBE": 0.14, "HSE06-D3(BJ)": -0.07, "ωB97M-V": -0.17}, "agreement": "The slab's 4 methods with dispersion agree on the sign, and span 0.10 eV, or 59% of r²SCAN+rVV10's value. RPBE, without dispersion, has the opposite sign to r²SCAN+rVV10."}], "rate_constants": {"about": "log₁₀ of rates in s⁻¹ over one saddle at one site, by harmonic transition-state theory. Each takes its method's energies, and r²SCAN+rVV10's quantum vibrations of the atoms that the zero-point terms cover, with those under 50 cm⁻¹ raised to that. The spread is that of the methods with dispersion. It isn't the whole error, since tunnelling, other paths, anharmonic motion and the other atoms' entropy are left out. None is given where a barrier is too low for the theory, or from a molecule that the method binds by under 3kT. They haven't been checked against measurements, and aren't rates of growth or etching.", "tables": [{"of": "From the gas over the saddle. It's for a free site and an ideal gas at 1 Torr, and holds while adsorbed molecules mostly desorb again. None is given where they would mostly fill the site. The products lie above this saddle, so the whole step can be far slower.", "rates": [{"celsius": 150, "log10_per_second": {"r²SCAN+rVV10": null, "HSE06-D3(BJ)": 3.6, "rev-vdW-DF2": 4.1, "RPBE": -3.2, "ωB97M-V": 4.8}}, {"celsius": 250, "log10_per_second": {"r²SCAN+rVV10": 4.5, "HSE06-D3(BJ)": 3.1, "rev-vdW-DF2": 3.5, "RPBE": -2.4, "ωB97M-V": 4.1}, "spread_in_decades": 1.4}, {"celsius": 350, "log10_per_second": {"r²SCAN+rVV10": 3.9, "HSE06-D3(BJ)": 2.8, "rev-vdW-DF2": 3.1, "RPBE": -1.8, "ωB97M-V": 3.6}, "spread_in_decades": 1.1}]}, {"of": "From the path's start over the saddle. The molecule can desorb instead, so this doesn't rank gases by how readily they react. The products lie above this saddle, so the whole step can be far slower.", "rates": [{"celsius": 150, "log10_per_second": {"r²SCAN+rVV10": 4.9, "HSE06-D3(BJ)": 3.9, "rev-vdW-DF2": 5.1, "RPBE": 3.1, "ωB97M-V": 4.8}, "spread_in_decades": 1.2}, {"celsius": 250, "log10_per_second": {"r²SCAN+rVV10": 6.4, "HSE06-D3(BJ)": 5.6, "rev-vdW-DF2": 6.6, "RPBE": 4.9, "ωB97M-V": 6.3}, "spread_in_decades": 1.0}, {"celsius": 350, "log10_per_second": {"r²SCAN+rVV10": 7.4, "HSE06-D3(BJ)": 6.7, "rev-vdW-DF2": 7.6, "RPBE": 6.2, "ωB97M-V": 7.4}, "spread_in_decades": 0.9}]}, {"of": "Backwards from the path's end over the saddle. The molecule can desorb instead, so this doesn't rank gases by how readily they react.", "rates": [{"celsius": 150, "log10_per_second": {"r²SCAN+rVV10": null, "HSE06-D3(BJ)": 11.8, "rev-vdW-DF2": null, "RPBE": null, "ωB97M-V": 11.4}}, {"celsius": 250, "log10_per_second": {"r²SCAN+rVV10": null, "HSE06-D3(BJ)": 11.9, "rev-vdW-DF2": null, "RPBE": null, "ωB97M-V": 11.5}}, {"celsius": 350, "log10_per_second": {"r²SCAN+rVV10": null, "HSE06-D3(BJ)": 11.9, "rev-vdW-DF2": null, "RPBE": null, "ωB97M-V": 11.6}}]}]}, "notes": ["The potential also found a route to the products apart with no saddle, whose top it puts at +0.0 eV, so the gas may be able to leave without crossing this one."], "states": {"about": "All of these are r²SCAN+rVV10's, unless a key names another method. An atom's number is its place in the cell, and a bonded neighbour is any atom within about 1.3 times the sum of the covalent radii, which at a saddle can be a mere contact. Energies count from the surface before the step, with any arriving gas far away. An imaginary wavenumber is from DFT's curvature along a direction that the optimiser's model gave, so its size is a lower limit. Stiff vibrations are the harmonic ones above 1300 cm⁻¹, of the atoms around the reacting bonds alone. A slab's gap and edges are those of the whole thin slab at its k-points, surface states and underside included, so they aren't the material's own. Where a molecule has no bound empty level, its LUMO is a state of its box. The dipole is the whole cell's, and is positive where its positive end is on top.", "in_order": [{"state": "the surface before the step", "is": "a minimum", "lengths_Å": {"Cl61–Mg24": 2.39}, "bonded_neighbours_Å": {"Mg24": "Cl66 2.39, Cl61 2.39, Cl48 2.44, Cl58 2.56, Cl59 2.56", "Cl61": "Mg24 2.39, Mg15 2.39"}, "bader_charges_e": {"Mg24": 1.74, "Cl61": -0.86}, "gap_eV": {"r²SCAN+rVV10": 6.11, "HSE06-D3(BJ)": 6.69}, "band_edges_from_the_vacuum_eV": {"r²SCAN+rVV10": {"highest_filled": -7.84, "lowest_empty": -1.73}, "HSE06-D3(BJ)": {"highest_filled": -8.43, "lowest_empty": -1.74}}, "dipole_e_Å": 0.01}, {"state": "the arriving gas", "is": "a molecule of CH₂O₂", "lengths_Å": {"H73–O74": 0.97}, "stiff_vibrations_per_cm": [1302, 1404, 1809, 3031, 3709], "bonded_neighbours_Å": {"H73": "O74 0.97", "O74": "H73 0.97, C75 1.34", "O76": "C75 1.20"}, "bader_charges_e": {"H73": 0.59, "O74": -1.15, "O76": -1.21}, "homo_lumo_gap_eV": {"r²SCAN+rVV10": 6.06, "HSE06-D3(BJ)": 7.47}}, {"state": "the path's start", "is": "a minimum", "energy_eV": -1.09, "lengths_Å": {"O76–Mg24": 2.04, "H73–Cl61": 2.06, "H73–O74": 1.0, "Cl61–Mg24": 2.51}, "stiff_vibrations_per_cm": [1395, 1433, 1731, 3081, 3188], "bonded_neighbours_Å": {"Mg24": "O76 2.04, Cl66 2.43, Cl61 2.51, Cl48 2.55, Cl58 2.56, Cl59 2.59", "Cl61": "Mg15 2.42, Mg24 2.51", "H73": "O74 1.00", "O74": "H73 1.00, C75 1.30", "O76": "C75 1.22, Mg24 2.04"}, "bader_charges_e": {"Mg24": 1.75, "Cl61": -0.83, "H73": 0.62, "O74": -1.19, "O76": -1.31, "sum over the atoms from the gas": -0.04}, "gap_eV": {"r²SCAN+rVV10": 5.31, "HSE06-D3(BJ)": 6.37}, "dipole_e_Å": 0.44}, {"state": "the saddle", "is": "a saddle", "energy_eV": -0.35, "lengths_Å": {"O76–Mg24": 1.99, "H73–Cl61": 1.31, "H73–O74": 1.84, "Cl61–Mg24": 2.74}, "angles_deg": {"Cl61–Mg24–O76": 83, "O74–H73–Cl61": 144, "Mg24–Cl61–H73": 88}, "imaginary_wavenumber_per_cm": 100, "stiff_vibrations_per_cm": [1375, 1418, 1612, 2566, 3016], "bonded_neighbours_Å": {"Mg24": "O76 1.99, Cl66 2.41, Cl58 2.50, Cl48 2.58, Cl59 2.60, Cl61 2.74", "Cl61": "H73 1.31, Mg24 2.74", "H73": "Cl61 1.31", "O74": "C75 1.27, Mg15 2.01", "O76": "C75 1.25, Mg24 1.99"}, "bader_charges_e": {"Mg24": 1.75, "Cl61": -0.41, "H73": 0.37, "O74": -1.34, "O76": -1.33}, "gap_eV": {"r²SCAN+rVV10": 5.9, "HSE06-D3(BJ)": 6.73}, "dipole_e_Å": 0.19, "other_bonds_since_the_reactants": "Mg15–O74 formed, and Mg15–Cl61 parted"}, {"state": "the path's end", "is": "a minimum", "energy_eV": -0.38, "lengths_Å": {"O76–Mg24": 1.97, "H73–Cl61": 1.29, "H73–O74": 2.77, "Cl61–Mg24": 2.86}, "stiff_vibrations_per_cm": [1408, 1418, 1625, 2902, 2995], "bonded_neighbours_Å": {"Mg24": "O76 1.97, Cl66 2.42, Cl58 2.48, Cl59 2.55, Cl48 2.59, Cl61 2.86", "Cl61": "H73 1.29, Mg15 2.85, Mg24 2.86", "H73": "Cl61 1.29", "O74": "C75 1.26, Mg15 1.97", "O76": "C75 1.26, Mg24 1.97"}, "bader_charges_e": {"Mg24": 1.75, "Cl61": -0.34, "H73": 0.34, "O74": -1.35, "O76": -1.35}, "gap_eV": {"r²SCAN+rVV10": 6.05, "HSE06-D3(BJ)": 6.69}, "dipole_e_Å": 0.16, "other_bonds_since_the_reactants": "Mg15–O74 formed"}, {"state": "the surface after the step", "is": "a minimum", "lengths_Å": {"O76–Mg24": 1.93}, "stiff_vibrations_per_cm": [1417, 1429, 1649, 3011], "bonded_neighbours_Å": {"Mg24": "O76 1.93, Cl66 2.41, Cl58 2.45, Cl48 2.50, Cl59 2.59", "O74": "C75 1.25, Mg15 1.93", "O76": "C75 1.25, Mg24 1.93"}, "bader_charges_e": {"Mg24": 1.75, "O74": -1.36, "O76": -1.36}, "gap_eV": {"r²SCAN+rVV10": 6.0, "HSE06-D3(BJ)": 6.69}, "band_edges_from_the_vacuum_eV": {"r²SCAN+rVV10": {"highest_filled": -7.62, "lowest_empty": -1.61}, "HSE06-D3(BJ)": {"highest_filled": -8.3, "lowest_empty": -1.6}}, "dipole_e_Å": 0.1, "other_bonds_since_the_reactants": "Mg15–O74 formed"}, {"state": "the leaving gas", "is": "a molecule of HCl", "lengths_Å": {"H73–Cl61": 1.28}, "stiff_vibrations_per_cm": [2971], "bonded_neighbours_Å": {"Cl61": "H73 1.28", "H73": "Cl61 1.28"}, "bader_charges_e": {"Cl61": -0.29, "H73": 0.29}, "homo_lumo_gap_eV": {"r²SCAN+rVV10": 7.77, "HSE06-D3(BJ)": 8.29}}]}, "structures": {"about": "Positions in Å of the reacting groups and the atoms that hold them, with the vacuum along +z. The minima and saddles are r²SCAN+rVV10's. The slab is periodic in its plane, so two bonded atoms may be printed a cell apart.", "the path's start": "Mg15 12.90 -0.26 13.82; Mg24 9.86 1.84 14.13; Cl48 9.99 1.98 11.60; Cl58 9.25 4.32 14.00; Cl59 12.42 2.19 14.01; Cl61 10.53 -0.57 14.19; Cl66 7.46 1.49 14.27; H73 10.19 -0.35 16.21; O74 10.11 -0.02 17.15; C75 10.03 1.28 17.15; O76 10.01 2.01 16.16; H77 9.98 1.70 18.16", "the saddle": "Mg15 13.16 0.01 14.22; Mg24 9.89 1.99 14.23; Cl48 9.97 2.01 11.65; Cl58 9.29 4.41 14.05; Cl59 12.44 2.39 13.94; Cl61 10.20 -0.70 13.85; Cl66 7.52 1.60 14.43; H73 10.85 -0.74 14.99; O74 12.17 0.10 15.96; C75 11.42 0.92 16.58; O76 10.47 1.56 16.08; H77 11.61 1.05 17.65", "the path's end": "Mg15 13.11 -0.01 14.27; Mg24 9.96 2.07 14.28; Cl48 9.99 2.02 11.69; Cl58 9.30 4.46 14.06; Cl59 12.46 2.43 13.95; Cl61 10.39 -0.70 13.75; Cl66 7.59 1.61 14.44; H73 10.20 -1.11 14.96; O74 12.35 0.23 16.07; C75 11.45 0.90 16.63; O76 10.48 1.48 16.08; H77 11.51 0.98 17.73"}, "notes_on_the_results": {"doubts": ["This path leaves the surface 0.17 eV above its lowest form, so its reaction energy, and any rise to its products, overstate what the exchange has to cost."]}, "run_times": ["search for a molecule's low forms with the learned potential OrbMol-v2, 2 runs (2 to 5 atoms): 9 to 11 s each on 8 vCPUs (AMD EPYC).", "search for the step's paths with the learned potential PET-MAD and D3(BJ) (77 atoms): 3,150 s on 16 vCPUs (AMD EPYC).", "r²SCAN+rVV10 relaxation, with the learned potential PET-MAD choosing the steps, 10 runs (72 to 77 atoms): 39 to 104 s each on 16 vCPUs (AMD EPYC, Intel Xeon).", "r²SCAN+rVV10 single point, with a search for lower electronic states, 13 runs (72 to 77 atoms): 41 to 112 s each on 16 vCPUs (AMD EPYC, AMD EPYC 9755, Intel Xeon).", "r²SCAN+rVV10 relaxation of a molecule in the DFT code, with the learned potential PET-MAD choosing the steps, 3 runs (2 to 5 atoms): 15 to 22 s each on 8 vCPUs (AMD EPYC, Intel Xeon).", "r²SCAN+rVV10 single point of a molecule in the DFT code, with a search for lower electronic states, 5 runs (2 to 5 atoms): 13 to 40 s each on 8 vCPUs (AMD EPYC, Intel Xeon).", "r²SCAN+rVV10 search for saddles and their ends in the DFT code, with the learned potential PET-MAD choosing the steps (77 atoms): 526 s on 16 vCPUs (AMD EPYC).", "rev-vdW-DF2 single point of a molecule in the DFT code, with a search for lower electronic states, 4 runs (2 to 5 atoms): 12 to 21 s each on 8 vCPUs (AMD EPYC).", "RPBE single point of a molecule in the DFT code, with a search for lower electronic states, 4 runs (2 to 5 atoms): 8 to 13 s each on 8 vCPUs (AMD EPYC).", "HSE06-D3(BJ) single point of a molecule in the DFT code, with a search for lower electronic states, 4 runs (2 to 5 atoms): 10 to 28 s each on 8 vCPUs (AMD EPYC).", "ωB97M-V single point of a molecule in the DFT code, with a search for lower electronic states, 4 runs (2 to 5 atoms): 28 to 72 s each on 8 vCPUs (AMD EPYC).", "rev-vdW-DF2 single point, with a search for lower electronic states, 3 runs (72 to 75 atoms): 34 to 66 s each on 16 vCPUs (AMD EPYC, Intel Xeon).", "RPBE single point, with a search for lower electronic states, 3 runs (72 to 75 atoms): 21 to 39 s each on 16 vCPUs (AMD EPYC, Intel Xeon).", "HSE06-D3(BJ) single point, with a search for lower electronic states, 2 runs (72 to 75 atoms): 158 to 432 s each on 16 vCPUs (AMD EPYC, AMD EPYC 9755).", "ωB97M-V single point, with a search for lower electronic states, 2 runs (72 to 75 atoms): 684 to 1,340 s each on 16 vCPUs (AMD EPYC, AMD EPYC 9755).", "rev-vdW-DF2 single points on 4 structures in the DFT code, with a search for lower electronic states (77 atoms): 210 s on 16 vCPUs (Intel Xeon).", "RPBE single points on 4 structures in the DFT code, with a search for lower electronic states (77 atoms): 347 s on 16 vCPUs (Intel Xeon).", "HSE06-D3(BJ) single points on 4 structures in the DFT code, with a search for lower electronic states (77 atoms): 1,682 s on 16 vCPUs (AMD EPYC 9755).", "ωB97M-V single points on 4 structures in the DFT code, with a search for lower electronic states (77 atoms): 5,916 s on 16 vCPUs (AMD EPYC 9755).", "r²SCAN+rVV10 force constants by finite differences in the DFT code, 5 runs (72 to 77 atoms): 463 to 2,355 s each on 16 vCPUs (AMD EPYC, AMD EPYC 9755, Intel Xeon).", "r²SCAN+rVV10 force constants by finite differences in the DFT code, 2 runs (2 to 5 atoms): 23 to 71 s each on 8 vCPUs (AMD EPYC).", "search for bound states with the learned potential PET-MAD and D3(BJ) (77 atoms): 207 s on 16 vCPUs (AMD EPYC).", "HSE06-D3(BJ) single point, with a search for lower electronic states (72 atoms): 16 s on one H200.", "ωB97M-V single point, with a search for lower electronic states (72 atoms): 29 s on one H200.", "search for low forms with the learned potential PET-MAD and D3(BJ) (75 atoms): 419 s on 16 vCPUs (Intel Xeon).", "r²SCAN+rVV10 relaxation of a molecule in the DFT code, with the learned potential OrbMol-v2 choosing the steps, 2 runs (2 to 5 atoms): 13 to 16 s each on 16 vCPUs (AMD EPYC)."]}